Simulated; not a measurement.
{"material": "amorphous Y₀.₇P₀.₃O₁.₁N₀.₄₇ on Si", "family": "amorphous insulators on silicon, germanium and other cubic channels", "design": {"channel": "Si", "host": "Y", "guest": "P", "share": 0.3, "nitrogen": 0.3}, "what": "one periodic stack of amorphous Y₀.₇P₀.₃O₁.₁N₀.₄₇ and Si(001), with two interfaces", "formula": "Y32N26O60P14Si88", "method": "A stack is periodic, with two abrupt interfaces on Si(001), and has no native oxide, interlayer, hydrogen or fixed charge. The insulator has just enough extra anions to take the electrons of the faces' cut bonds. The insulator was melted and quenched between the faces by the learned potential PET-MAD, with every mass set to 25 u, under restraints that keep the channel whole, its back bonds free of anions, the anions apart and the film unpolarised. Then r²SCAN relaxed it for up to about eight steps at one k-point, with the channel's inner planes held, and lined up the two sides by the potentials at their atoms. The insulator's edges are medians over 6 cells of the glass alone, which PET-MAD quenched and r²SCAN relaxed. They are from PBE0 with 1/ε∞ of exact exchange, in one snapshot of PET-MAD's zero-point and 300 K vibrations. The channel's edges are HSE06's at r²SCAN's lattice, with the valence edge raised as spin–orbit coupling raises r²SCAN's. The code is our DFT code, but for the channel's lattice and spin–orbit shift and the glass's ε∞, which are VASP's.", "check_against_measurements": {"summary": "This method failed its check, against internal photoemission from one group on 12 channels and photoemission from seven groups on silicon. Between channels, a change in the insulator's conduction edge over the channel's valence edge was 0.68 eV off (root mean square), where 0.5 was allowed and predicting no change gives 0.70. A change of insulator was 0.69 eV off for electrons, against 0.64, and 0.87 for holes, against 0.92. Without silica, both were about twice as far off as predicting no change. Against internal photoemission, the conduction edges of insulators other than silica lay 0.5 eV too low on silicon, on average, and 0.5 eV too high on germanium. Barriers for holes were 0.7 eV too high on average, and Al₂O₃'s and HfO₂'s on silicon 0.9 to 2.3 eV too high. Nine of the alloy channels weren't compared, SiGe among them. The channel's gap, which the barrier for electrons subtracts, is unchecked, as are the density, the permittivity and the bonds.", "properties": {}}, "caveats": ["The potential feels no long-range field, and it sets where the ions near the interface end up, and so the interface's dipole. Melting eight pairs again in r²SCAN moved their mean barriers by up to 0.7 eV, and the standard errors leave that out.", "A stack has a gap if r²SCAN gives it over 0.3 eV at its one k-point. The others are averaged in, and the mean is unsound if they are the majority.", "By our own rule, a cell is partly crystallised if its cations' strongest Bragg peak is over half a perfect crystal's. Glassy ones have 0.15 to 0.4 of it, and some lie between.", "The hybrid's gaps of these glasses can miss those of real films by about 2 eV either way. Silica's is 9.9 eV against a measured 8.9 (Afanas'ev and Stesmans, 2000)."], "against_photoemission": "This very pair wasn't compared. In the check's Y₂O₃ on Si, the insulator's conduction edge over the channel's valence edge is 0.13 eV below the median of 2 series of measurements (whose values span 0.4 eV), and the barrier for holes is 0.14 eV below the median of 2 series of measurements (whose values span 0.8 eV). Nitrogen moves the valence edge, and this design may miss by another amount.", "this_stack": {"electron_barrier_ev": null, "hole_barrier_ev": null, "r2scan_gap_at_one_k_point_ev": 0.209}, "mean_of_all_stacks": {"electron_barrier_ev": null, "hole_barrier_ev": null, "percent_with_a_gap": 30.0}, "partly_crystallised": false, "strongest_bragg_peak_of_the_cations": 0.164, "mean_atom_of_the_channel_faces": {"bonds_to_insulator_anions": 2.062, "bonds_to_insulator_cations": 0.062, "bonds_along_the_face": 0.0, "share_with_under_four_bonds": 0.0}, "largest_force_left_ev_angstrom": 0.331, "quench_ps": 13.8, "structure_from_learned_potential": {"lattice_angstrom": [[10.88, 0.0, 0.0], [0.0, 10.88, 0.0], [0.0, 0.0, 31.331]], "sites_fractional": [["Si", 0.9785, 0.9712, 0.4347], ["Si", 0.256, 0.2945, 0.4345], ["Si", 0.0139, 0.5295, 0.431], ["Si", 0.2336, 0.7127, 0.4362], ["Si", 0.4988, 0.0318, 0.4395], ["Si", 0.7284, 0.2217, 0.4394], ["Si", 0.4872, 0.4677, 0.4317], ["Si", 0.7758, 0.7713, 0.4386], ["Si", 0.1166, 0.384, 0.3872], ["Si", 0.3613, 0.1335, 0.3927], ["Si", 0.1277, 0.8655, 0.3923], ["Si", 0.3776, 0.6179, 0.3902], ["Si", 0.6337, 0.3662, 0.3905], ["Si", 0.8708, 0.118, 0.393], ["Si", 0.6187, 0.8793, 0.3968], ["Si", 0.8725, 0.6365, 0.3885], ["Si", 0.9953, 0.2461, 0.3484], ["Si", 0.2482, 0.9979, 0.349], ["Si", 0.0024, 0.7526, 0.3461], ["Si", 0.2506, 0.5003, 0.3457], ["Si", 0.4975, 0.2479, 0.3481], ["Si", 0.7444, 0.9969, 0.349], ["Si", 0.5015, 0.7518, 0.3496], ["Si", 0.7515, 0.5006, 0.3479], ["Si", 0.125, 0.125, 0.3038], ["Si", 0.375, 0.375, 0.3038], ["Si", 0.125, 0.625, 0.3038], ["Si", 0.375, 0.875, 0.3038], ["Si", 0.625, 0.125, 0.3038], ["Si", 0.875, 0.375, 0.3038], ["Si", 0.625, 0.625, 0.3038], ["Si", 0.875, 0.875, 0.3038], ["Si", 0.0, 0.0, 0.2604], ["Si", 0.25, 0.25, 0.2604], ["Si", 0.0, 0.5, 0.2604], ["Si", 0.25, 0.75, 0.2604], ["Si", 0.5, 0.0, 0.2604], ["Si", 0.75, 0.25, 0.2604], ["Si", 0.5, 0.5, 0.2604], ["Si", 0.75, 0.75, 0.2604], ["Si", 0.125, 0.375, 0.217], ["Si", 0.375, 0.125, 0.217], ["Si", 0.125, 0.875, 0.217], ["Si", 0.375, 0.625, 0.217], ["Si", 0.625, 0.375, 0.217], ["Si", 0.875, 0.125, 0.217], ["Si", 0.625, 0.875, 0.217], ["Si", 0.875, 0.625, 0.217], ["Si", 0.0, 0.25, 0.1736], ["Si", 0.25, 0.0, 0.1736], ["Si", 0.0, 0.75, 0.1736], ["Si", 0.25, 0.5, 0.1736], ["Si", 0.5, 0.25, 0.1736], ["Si", 0.75, 0.0, 0.1736], ["Si", 0.5, 0.75, 0.1736], ["Si", 0.75, 0.5, 0.1736], ["Si", 0.125, 0.125, 0.1302], ["Si", 0.375, 0.375, 0.1302], ["Si", 0.125, 0.625, 0.1302], ["Si", 0.375, 0.875, 0.1302], ["Si", 0.625, 0.125, 0.1302], ["Si", 0.875, 0.375, 0.1302], ["Si", 0.625, 0.625, 0.1302], ["Si", 0.875, 0.875, 0.1302], ["Si", 0.0023, 0.9998, 0.0861], ["Si", 0.2468, 0.2548, 0.0837], ["Si", 0.0082, 0.4942, 0.085], ["Si", 0.2506, 0.7529, 0.0845], ["Si", 0.5008, 0.9976, 0.0898], ["Si", 0.7428, 0.2584, 0.0868], ["Si", 0.4971, 0.5034, 0.0848], ["Si", 0.7522, 0.7469, 0.0866], ["Si", 0.1246, 0.3728, 0.0338], ["Si", 0.3828, 0.1238, 0.047], ["Si", 0.1307, 0.8865, 0.0386], ["Si", 0.3701, 0.6248, 0.0412], ["Si", 0.6256, 0.3864, 0.0392], ["Si", 0.87, 0.1274, 0.0478], ["Si", 0.6194, 0.8718, 0.0463], ["Si", 0.8822, 0.6228, 0.0443], ["Si", 0.9601, 0.2509, 0.9957], ["Si", 0.2917, 0.9969, 0.9955], ["Si", 0.0157, 0.7379, 0.9996], ["Si", 0.1826, 0.5088, 0.9716], ["Si", 0.5168, 0.2295, 0.002], ["Si", 0.7265, 0.0201, 0.0076], ["Si", 0.4793, 0.7704, 0.0001], ["Si", 0.7801, 0.4891, 0.9958], ["N", 0.1316, 0.6073, 0.4543], ["O", 0.8328, 0.7334, 0.8623], ["Y", 0.4678, 0.0295, 0.5693], ["Y", 0.4407, 0.3518, 0.5227], ["O", 0.5049, 0.6744, 0.8449], ["O", 0.7787, 0.2709, 0.4848], ["O", 0.0819, 0.1492, 0.6337], ["O", 0.2829, 0.6457, 0.7701], ["Y", 0.693, 0.6265, 0.7133], ["O", 0.4271, 0.8325, 0.542], ["O", 0.3138, 0.4019, 0.7546], ["O", 0.226, 0.9624, 0.7925], ["P", 0.7467, 0.0554, 0.6959], ["O", 0.7697, 0.1841, 0.8656], ["Y", 0.4581, 0.7908, 0.676], ["O", 0.0471, 0.0326, 0.4752], ["O", 0.481, 0.5895, 0.7158], ["O", 0.1189, 0.642, 0.9818], ["Y", 0.9643, 0.6345, 0.6072], ["O", 0.318, 0.8638, 0.8685], ["O", 0.9025, 0.5178, 0.556], ["O", 0.0694, 0.4767, 0.7212], ["O", 0.6294, 0.3528, 0.5472], ["N", 0.8758, 0.2555, 0.6079], ["O", 0.5378, 0.9587, 0.8007], ["Y", 0.3687, 0.0241, 0.8352], ["N", 0.8627, 0.3664, 0.9795], ["Y", 0.117, 0.0443, 0.745], ["O", 0.5734, 0.2931, 0.8732], ["O", 0.0467, 0.9036, 0.6985], ["O", 0.6581, 0.1712, 0.6772], ["P", 0.9737, 0.5758, 0.7053], ["O", 0.1265, 0.8408, 0.6299], ["N", 0.6873, 0.2924, 0.7996], ["N", 0.3293, 0.7679, 0.475], ["O", 0.619, 0.3565, 0.6401], ["N", 0.423, 0.0003, 0.4857], ["O", 0.7548, 0.5782, 0.9556], ["Y", 0.8201, 0.3222, 0.6722], ["Y", 0.7502, 0.7676, 0.9359], ["N", 0.6821, 0.0214, 0.7412], ["P", 0.5708, 0.9257, 0.7519], ["N", 0.2984, 0.4232, 0.6455], ["O", 0.4586, 0.1764, 0.6348], ["P", 0.7368, 0.4038, 0.771], ["O", 0.3748, 0.873, 0.9834], ["Y", 0.3918, 0.7103, 0.9022], ["N", 0.2574, 0.0736, 0.9479], ["Y", 0.5491, 0.5366, 0.611], ["O", 0.6924, 0.4016, 0.7251], ["P", 0.5963, 0.2146, 0.6314], ["Y", 0.2256, 0.4496, 0.8808], ["O", 0.5457, 0.7347, 0.9553], ["Y", 0.6453, 0.7978, 0.8275], ["O", 0.4896, 0.9033, 0.6208], ["P", 0.3487, 0.2736, 0.7323], ["O", 0.636, 0.6478, 0.5615], ["O", 0.8801, 0.3961, 0.7724], ["Y", 0.162, 0.1323, 0.5218], ["Y", 0.9782, 0.8872, 0.5274], ["O", 0.1807, 0.283, 0.4791], ["O", 0.885, 0.826, 0.5927], ["Y", 0.7599, 0.4843, 0.5105], ["N", 0.6149, 0.7848, 0.7531], ["Y", 0.6583, 0.0705, 0.9139], ["Y", 0.2128, 0.7682, 0.8167], ["Y", 0.9059, 0.5568, 0.8206], ["O", 0.3421, 0.1953, 0.5575], ["P", 0.4372, 0.2898, 0.8514], ["O", 0.2544, 0.8011, 0.6976], ["O", 0.4427, 0.209, 0.8124], ["Y", 0.8209, 0.1162, 0.7846], ["P", 0.0024, 0.1979, 0.5936], ["N", 0.757, 0.9547, 0.66], ["P", 0.2915, 0.5274, 0.6085], ["O", 0.612, 0.1288, 0.4516], ["O", 0.5513, 0.5045, 0.4785], ["N", 0.8812, 0.8693, 0.4589], ["N", 0.9825, 0.1714, 0.9488], ["O", 0.0667, 0.7186, 0.5412], ["Y", 0.0546, 0.991, 0.939], ["N", 0.3791, 0.5005, 0.5653], ["O", 0.9073, 0.6321, 0.7448], ["Y", 0.6809, 0.8398, 0.6034], ["O", 0.4056, 0.4232, 0.841], ["O", 0.4601, 0.0634, 0.9045], ["Y", 0.4526, 0.5672, 0.7862], ["N", 0.9766, 0.0785, 0.5636], ["N", 0.2208, 0.2095, 0.7253], ["N", 0.7897, 0.4234, 0.8645], ["O", 0.0943, 0.4417, 0.9342], ["O", 0.9858, 0.9148, 0.8768], ["O", 0.6309, 0.6905, 0.6513], ["Y", 0.0834, 0.5177, 0.5236], ["P", 0.3384, 0.8901, 0.5038], ["Y", 0.9479, 0.9787, 0.637], ["O", 0.0638, 0.4369, 0.8351], ["O", 0.9535, 0.8079, 0.959], ["N", 0.2248, 0.9348, 0.5324], ["O", 0.2442, 0.6311, 0.8645], ["P", 0.1271, 0.8017, 0.6779], ["O", 0.0158, 0.1628, 0.787], ["P", 0.9207, 0.838, 0.8436], ["O", 0.9365, 0.4743, 0.4713], ["Y", 0.2771, 0.5647, 0.7016], ["O", 0.7155, 0.6888, 0.4768], ["N", 0.8758, 0.5297, 0.6711], ["Y", 0.7527, 0.1843, 0.5532], ["Y", 0.929, 0.3451, 0.9134], ["N", 0.3571, 0.6497, 0.631], ["O", 0.4604, 0.9492, 0.7232], ["O", 0.6615, 0.0062, 0.5572], ["N", 0.1568, 0.5636, 0.5918], ["Y", 0.2434, 0.7579, 0.5768], ["O", 0.0086, 0.7558, 0.8175], ["O", 0.7672, 0.9625, 0.9615], ["Y", 0.2681, 0.2416, 0.6235], ["N", 0.067, 0.6693, 0.6802], ["O", 0.8413, 0.9184, 0.8142], ["O", 0.6997, 0.5348, 0.7875], ["P", 0.3685, 0.1584, 0.9272], ["O", 0.3047, 0.5355, 0.9425], ["Y", 0.092, 0.3419, 0.773], ["P", 0.712, 0.3107, 0.8508], ["N", 0.8695, 0.1314, 0.7093], ["O", 0.6283, 0.1255, 0.9872], ["N", 0.4387, 0.2507, 0.9569], ["O", 0.1005, 0.2837, 0.5712], ["N", 0.3851, 0.3658, 0.4498], ["N", 0.3279, 0.2376, 0.883], ["Y", 0.5296, 0.6889, 0.5058], ["O", 0.6574, 0.8924, 0.8884]]}, "structure_after_r2scan": {"lattice_angstrom": [[10.88, 0.0, 0.0], [0.0, 10.88, 0.0], [0.0, 0.0, 31.331]], "sites_fractional": [["Si", 0.9776, 0.968, 0.4367], ["Si", 0.2599, 0.2826, 0.4327], ["Si", 0.0109, 0.5228, 0.4332], ["Si", 0.2295, 0.7146, 0.4379], ["Si", 0.5096, 0.0204, 0.439], ["Si", 0.7271, 0.2244, 0.4404], ["Si", 0.478, 0.4719, 0.434], ["Si", 0.7788, 0.762, 0.4361], ["Si", 0.1173, 0.3799, 0.3876], ["Si", 0.3694, 0.1259, 0.3924], ["Si", 0.1272, 0.8676, 0.3931], ["Si", 0.3736, 0.6206, 0.3903], ["Si", 0.6288, 0.37, 0.3924], ["Si", 0.8739, 0.1209, 0.3947], ["Si", 0.6219, 0.8727, 0.3945], ["Si", 0.8755, 0.6283, 0.3871], ["Si", 0.9949, 0.246, 0.3482], ["Si", 0.2485, 0.9972, 0.3489], ["Si", 0.0036, 0.7522, 0.3467], ["Si", 0.2487, 0.4996, 0.3464], ["Si", 0.4988, 0.2482, 0.3487], ["Si", 0.748, 0.9985, 0.3497], ["Si", 0.4994, 0.7497, 0.3487], ["Si", 0.7487, 0.4976, 0.3477], ["Si", 0.125, 0.125, 0.3038], ["Si", 0.375, 0.375, 0.3038], ["Si", 0.125, 0.625, 0.3038], ["Si", 0.375, 0.875, 0.3038], ["Si", 0.625, 0.125, 0.3038], ["Si", 0.875, 0.375, 0.3038], ["Si", 0.625, 0.625, 0.3038], ["Si", 0.875, 0.875, 0.3038], ["Si", 0.0, 0.0, 0.2604], ["Si", 0.25, 0.25, 0.2604], ["Si", 0.0, 0.5, 0.2604], ["Si", 0.25, 0.75, 0.2604], ["Si", 0.5, 0.0, 0.2604], ["Si", 0.75, 0.25, 0.2604], ["Si", 0.5, 0.5, 0.2604], ["Si", 0.75, 0.75, 0.2604], ["Si", 0.125, 0.375, 0.217], ["Si", 0.375, 0.125, 0.217], ["Si", 0.125, 0.875, 0.217], ["Si", 0.375, 0.625, 0.217], ["Si", 0.625, 0.375, 0.217], ["Si", 0.875, 0.125, 0.217], ["Si", 0.625, 0.875, 0.217], ["Si", 0.875, 0.625, 0.217], ["Si", 0.0, 0.25, 0.1736], ["Si", 0.25, 0.0, 0.1736], ["Si", 0.0, 0.75, 0.1736], ["Si", 0.25, 0.5, 0.1736], ["Si", 0.5, 0.25, 0.1736], ["Si", 0.75, 0.0, 0.1736], ["Si", 0.5, 0.75, 0.1736], ["Si", 0.75, 0.5, 0.1736], ["Si", 0.125, 0.125, 0.1302], ["Si", 0.375, 0.375, 0.1302], ["Si", 0.125, 0.625, 0.1302], ["Si", 0.375, 0.875, 0.1302], ["Si", 0.625, 0.125, 0.1302], ["Si", 0.875, 0.375, 0.1302], ["Si", 0.625, 0.625, 0.1302], ["Si", 0.875, 0.875, 0.1302], ["Si", 0.0015, 0.9998, 0.0865], ["Si", 0.2477, 0.2548, 0.0841], ["Si", 0.009, 0.4939, 0.0846], ["Si", 0.2459, 0.7539, 0.0852], ["Si", 0.5008, 0.9969, 0.0904], ["Si", 0.7442, 0.2574, 0.0868], ["Si", 0.5015, 0.4958, 0.0852], ["Si", 0.7546, 0.745, 0.0869], ["Si", 0.1283, 0.3737, 0.0337], ["Si", 0.3834, 0.1238, 0.0482], ["Si", 0.1292, 0.8864, 0.0393], ["Si", 0.3842, 0.6348, 0.0462], ["Si", 0.6294, 0.3842, 0.0381], ["Si", 0.872, 0.1276, 0.0475], ["Si", 0.6235, 0.8726, 0.0479], ["Si", 0.8827, 0.6224, 0.0439], ["Si", 0.9641, 0.251, 0.9962], ["Si", 0.2895, 0.9957, 0.9984], ["Si", 0.0184, 0.7361, 0.0002], ["Si", 0.1798, 0.5053, 0.9703], ["Si", 0.5181, 0.2267, 0.0034], ["Si", 0.7277, 0.0196, 0.0077], ["Si", 0.4852, 0.7765, 0.0008], ["Si", 0.7835, 0.4885, 0.9955], ["N", 0.1249, 0.6102, 0.4538], ["O", 0.8356, 0.7262, 0.8633], ["Y", 0.4473, 0.0341, 0.571], ["Y", 0.4247, 0.3603, 0.5255], ["O", 0.5233, 0.6661, 0.847], ["O", 0.7679, 0.2739, 0.4869], ["O", 0.0689, 0.1648, 0.6325], ["O", 0.2798, 0.6698, 0.7728], ["Y", 0.6724, 0.6196, 0.7152], ["O", 0.4258, 0.8177, 0.5452], ["O", 0.2974, 0.4125, 0.7591], ["O", 0.2367, 0.9563, 0.8032], ["P", 0.717, 0.0654, 0.6936], ["O", 0.7847, 0.1785, 0.869], ["Y", 0.4467, 0.7948, 0.6796], ["O", 0.0377, 0.0171, 0.4806], ["O", 0.4676, 0.5893, 0.7215], ["O", 0.1237, 0.6396, 0.9837], ["Y", 0.9509, 0.6492, 0.6141], ["O", 0.3207, 0.8434, 0.8782], ["O", 0.8887, 0.5495, 0.5582], ["O", 0.0578, 0.4966, 0.7313], ["O", 0.6139, 0.3624, 0.5483], ["N", 0.8616, 0.2707, 0.6063], ["O", 0.5402, 0.9528, 0.804], ["Y", 0.3818, 0.0056, 0.8449], ["N", 0.8669, 0.3657, 0.9802], ["Y", 0.1829, 0.0252, 0.7437], ["O", 0.5793, 0.2681, 0.8747], ["O", 0.031, 0.9249, 0.7039], ["O", 0.6263, 0.1779, 0.6766], ["P", 0.9596, 0.5861, 0.7112], ["O", 0.099, 0.8512, 0.634], ["N", 0.6906, 0.2746, 0.8008], ["N", 0.3197, 0.7647, 0.4782], ["O", 0.5997, 0.3705, 0.6415], ["N", 0.4536, 0.9692, 0.4856], ["O", 0.7544, 0.5759, 0.9552], ["Y", 0.8028, 0.3298, 0.671], ["Y", 0.7546, 0.7643, 0.9345], ["N", 0.6658, 0.0284, 0.7406], ["P", 0.561, 0.9287, 0.7539], ["N", 0.2328, 0.441, 0.6554], ["O", 0.4359, 0.1952, 0.6329], ["P", 0.7296, 0.3904, 0.7716], ["O", 0.3774, 0.8752, 0.9879], ["Y", 0.4082, 0.6847, 0.903], ["N", 0.2553, 0.0694, 0.9508], ["Y", 0.532, 0.5446, 0.6088], ["O", 0.6785, 0.3913, 0.7267], ["P", 0.5741, 0.2298, 0.6308], ["Y", 0.2264, 0.4301, 0.8792], ["O", 0.5498, 0.7359, 0.9567], ["Y", 0.6548, 0.7919, 0.8248], ["O", 0.4602, 0.9076, 0.6239], ["P", 0.3503, 0.2993, 0.7301], ["O", 0.6203, 0.6478, 0.5574], ["O", 0.8743, 0.3812, 0.7703], ["Y", 0.1487, 0.1297, 0.5234], ["Y", 0.9352, 0.894, 0.5304], ["O", 0.175, 0.2489, 0.4723], ["O", 0.8632, 0.8314, 0.5965], ["Y", 0.7484, 0.4923, 0.5136], ["N", 0.6081, 0.7894, 0.7516], ["Y", 0.6634, 0.0658, 0.9135], ["Y", 0.2087, 0.7654, 0.8253], ["Y", 0.9044, 0.5408, 0.8188], ["O", 0.3337, 0.1993, 0.5528], ["P", 0.4426, 0.2717, 0.8527], ["O", 0.2374, 0.8311, 0.6993], ["O", 0.4412, 0.1892, 0.8144], ["Y", 0.8361, 0.1043, 0.7764], ["P", 0.9868, 0.208, 0.5928], ["N", 0.7291, 0.9632, 0.6584], ["P", 0.2639, 0.5346, 0.6166], ["O", 0.6178, 0.1223, 0.4495], ["O", 0.5346, 0.5201, 0.4801], ["N", 0.8725, 0.8683, 0.4563], ["N", 0.9857, 0.168, 0.9501], ["O", 0.0624, 0.7539, 0.5416], ["Y", 0.0553, 0.9881, 0.9378], ["N", 0.3489, 0.459, 0.581], ["O", 0.8824, 0.6378, 0.7489], ["Y", 0.6605, 0.8447, 0.6048], ["O", 0.4163, 0.406, 0.843], ["O", 0.4639, 0.0555, 0.9128], ["Y", 0.435, 0.5664, 0.7925], ["N", 0.9557, 0.0829, 0.5659], ["N", 0.2375, 0.2122, 0.7248], ["N", 0.7879, 0.4147, 0.8649], ["O", 0.0921, 0.4423, 0.9329], ["O", 0.9975, 0.9, 0.8753], ["O", 0.6144, 0.6905, 0.6523], ["Y", 0.0656, 0.5558, 0.5263], ["P", 0.3471, 0.8845, 0.5066], ["Y", 0.9262, 0.9976, 0.6414], ["O", 0.0623, 0.4147, 0.8354], ["O", 0.9574, 0.8038, 0.9589], ["N", 0.2519, 0.9545, 0.5361], ["O", 0.2758, 0.6023, 0.8582], ["P", 0.1049, 0.8197, 0.6826], ["O", 0.0323, 0.1374, 0.7761], ["P", 0.9248, 0.8258, 0.8428], ["O", 0.9312, 0.4771, 0.4742], ["Y", 0.2587, 0.5787, 0.7089], ["O", 0.7264, 0.68, 0.4755], ["N", 0.8697, 0.5347, 0.6752], ["Y", 0.7354, 0.1878, 0.555], ["Y", 0.9277, 0.3377, 0.9124], ["N", 0.3458, 0.6516, 0.6348], ["O", 0.4405, 0.952, 0.7296], ["O", 0.6456, 0.0079, 0.5589], ["N", 0.1447, 0.5912, 0.593], ["Y", 0.2347, 0.7816, 0.5836], ["O", 0.0096, 0.7373, 0.8179], ["O", 0.7686, 0.9583, 0.9621], ["Y", 0.2523, 0.2744, 0.6184], ["N", 0.0533, 0.6853, 0.6883], ["O", 0.8479, 0.9077, 0.8133], ["O", 0.6953, 0.52, 0.7896], ["P", 0.3691, 0.1538, 0.931], ["O", 0.3056, 0.5295, 0.9437], ["Y", 0.0902, 0.325, 0.769], ["P", 0.7179, 0.2967, 0.851], ["N", 0.8437, 0.1394, 0.7031], ["O", 0.6296, 0.1249, 0.9877], ["N", 0.4324, 0.252, 0.9603], ["O", 0.0826, 0.2904, 0.5679], ["N", 0.3765, 0.3677, 0.4509], ["N", 0.3319, 0.2237, 0.885], ["Y", 0.539, 0.7142, 0.4991], ["O", 0.6604, 0.8898, 0.887]]}, "definitions": "The barrier for holes is the channel's valence edge less the insulator's, and that for electrons is the insulator's conduction edge less the channel's. By our own rule, the glass's valence edge passes over one filled level for every 20 anions, which in oxides usually puts it 0.2 to 0.7 eV under the highest, and with nitrogen can put it further. Its conduction edge passes over up to as many empty levels that are spread over fewer than ten atoms.", "notes_on_the_results": {"why_null": "Most of this design's stacks have no gap, so charge can cross their interfaces and pin the line-up. The mean barriers are left null, as are those of each stack with no gap."}, "run_times": ["r²SCAN and HSE06 on the channel's crystal in our DFT code (8 atoms): 26 s on 16 vCPUs (Intel Xeon).", "melt, quench and vibrations of the glass with PET-MAD, 6 runs (103 atoms): 1,286 to 2,387 s each on 4 vCPUs (AMD EPYC, Intel Xeon).", "r²SCAN relaxation of the glass in our DFT code, 6 runs (103 atoms): 112 to 342 s each on 16 vCPUs (AMD EPYC, Intel Xeon).", "levels of the glass in our DFT code, once with HSE06 and twice with dielectric-dependent PBE0, 6 runs (103 atoms): 266 to 451 s each on 16 vCPUs (AMD EPYC, Intel Xeon).", "melt and quench of the insulator on the channel with PET-MAD, 10 runs (220 atoms): 502 to 1,107 s each on 16 vCPUs (AMD EPYC, Intel Xeon).", "r²SCAN relaxation of the stack in our DFT code, 10 runs (220 atoms): 99 to 355 s each on 16 vCPUs (AMD EPYC, Intel Xeon)."]}